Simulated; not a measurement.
{"material": "amorphous SiO₂/largely crystalline HfO₂ with an oxide layer of 75% P and 25% Li", "family": "dipole layers between amorphous silica and largely crystalline hafnia", "design": {"dopant": "Li", "codopant": "P", "share": 75}, "added_cations_1e14_per_cm2": {"Li": 1.81, "P": 5.44}, "method": "Learned potentials made this structure. NEP89 quenched the two films, and PET-MAD relaxed them, and then, with every mass set to 25 u, melted the middle of the stack at 5000 K, held it at 3200 K for 4.5 ps, cooled it to 1400 K in 9 ps and then to 100 K, and relaxed it. r²SCAN at 500 eV (PAW, Γ point, dipole correction) then relaxed it for up to 12 steps, towards 0.12 eV/Å. Atoms tagged 0 stayed where the potentials put them, and those tagged 2 moved as one body. The undoped stacks' and crystalline oxides' values were calculated beforehand in the DFT code, with the same PAW files. A threshold shift is the vacuum step of a blank, which is the same stack with a layer of HfO₂, less this stack's. In trials with P alone, no chain of bonds joined the silica to the hafnia in 3 of 16 cells. The shift of such a cell is that of two separate faces with the oxide between them, and not of a bonded gate stack.", "check_against_measurements": "This method missed its check: for six elements, differences between mean shifts were 0.32 V off, where 0.25 was allowed and predicting no change gives 0.44. That supports a large change's direction, and not its size. The other quantities are unchecked. No measured shift was compared for Li. No measured shift was compared for P.", "limits": "There is no silicon channel, gate metal or fixed charge, and the layer was put at the interface by hand. The potentials have no explicit long-range electrostatics. PET-MAD's energies favour large dipoles more than r²SCAN's do, so it probably exaggerates differences between layers. The slab's free faces can set its gap. The melt's height is fixed by an assumed volume for each oxide, which the added thickness mostly repeats.", "note": "This is one small glass. Its step scatters from glass to glass by 0.6 to 1.2 V, depending on the layer, so only the mean of many is a prediction. A state's shares are as the DFT code divides it among the atoms, and another division would give other shares.", "zero_of_the_shifts": "The blank only adds HfO₂ to HfO₂, which should shift nothing, yet its vacuum step lies 0.26 ± 0.05 V from that of the stack with no layer, for an unknown cause. So the zero of these shifts is unsure by about that much, and those from the blank were mostly more negative than the measured ones.", "threshold_shift_of_all_cells_V": {"mean": -0.681, "standard_error": 0.123, "cells": 127, "mean_from_the_stack_with_no_layer": -0.417}, "r2SCAN": {"vacuum_step_hafnia_less_silica_eV": 0.282, "slab_gap_eV": 3.866, "highest_filled_state_shares": {"O": 0.96, "Si": 0.0, "Hf": 0.04, "Li": 0.0, "P": 0.0}, "lowest_empty_state_shares": {"O": 0.7, "Si": 0.28, "Hf": 0.0, "Li": 0.0, "P": 0.02}, "threshold_shift_V": -1.926, "largest_force_left_eV_per_angstrom": 0.109, "dopants": {"Li": {"effective_coordination_number": 2.69, "oxygen_bond_angstrom": 1.9, "share_of_its_oxygens_on_Si": 0.0, "share_of_its_oxygens_on_Hf": 0.67}, "P": {"effective_coordination_number": 3.89, "oxygen_bond_angstrom": 1.534, "share_of_its_oxygens_on_Si": 0.27, "share_of_its_oxygens_on_Hf": 0.5}}, "Si_O_Si_bridges": 44, "oxygens_on_one_Si": 8, "O_O_bonds": 0}, "structure_from_the_learned_potentials": {"cell_angstrom": [10.5, 10.5, 30.0], "elements": "O O O O O O Si Si Si O O O Si O Si Si Si Si O O O O O Si O O O Si O O Si O O O Si O O O Si O O Si O O O O O Si Si O Si O O O O O Si O O Si O Si O Si Si Si O O Si O O O O Hf Hf O Hf Hf O O Hf O O O Hf O O O O O O O Hf O Hf O O O O O Hf Hf O O O Hf Hf Hf O Hf O Hf O O O Hf O Hf O O O O O Hf O O O O O Hf O O Hf O Hf O O O Hf O O Hf Hf O Li P O P O O P O O O O Li P O O O O O O P O O P O", "tags": "110011000000110100011000011101011011011011000001000010111000010101010111122221121222212121222121212221222112111121121212212111122212111111112212111111111111111111111111", "positions_angstrom": [[5.6, 5.335, 12.299], [3.523, 5.245, 10.725], [2.245, 6.961, 6.131], [9.739, 0.756, 5.344], [0.599, 1.426, 11.188], [7.325, 10.071, 10.13], [4.377, 3.445, 6.912], [8.325, 4.834, 6.693], [2.793, 5.748, 7.059], [3.972, 4.904, 6.28], [1.731, 2.239, 8.982], [9.006, 8.667, 5.672], [2.592, 10.386, 13.209], [3.854, 9.38, 12.938], [6.05, 4.673, 8.92], [7.793, 0.159, 11.584], [5.438, 9.182, 6.749], [8.047, 7.608, 6.469], [8.058, 1.578, 7.115], [0.917, 4.141, 10.895], [3.866, 7.872, 10.6], [2.16, 9.079, 7.882], [0.265, 2.458, 6.921], [9.608, 6.411, 8.704], [4.755, 3.789, 8.473], [7.039, 3.896, 9.926], [5.897, 7.985, 12.146], [0.308, 10.332, 11.356], [3.973, 8.956, 6.073], [8.45, 4.049, 12.068], [6.451, 1.424, 6.993], [7.747, 1.762, 11.37], [3.991, 7.832, 15.97], [10.213, 9.863, 7.551], [4.312, 4.47, 11.87], [9.521, 2.908, 9.793], [1.187, 9.284, 5.474], [5.615, 6.106, 9.521], [4.075, 2.39, 12.83], [9.506, 5.06, 7.805], [1.399, 6.67, 11.122], [6.234, 6.641, 12.955], [5.422, 9.258, 8.392], [1.712, 4.614, 7.531], [3.032, 2.526, 6.799], [6.487, 8.022, 6.342], [5.645, 2.652, 6.281], [4.038, 6.483, 9.808], [9.346, 2.083, 6.255], [3.34, 6.514, 8.372], [2.411, 8.58, 6.346], [6.914, 4.845, 7.54], [6.901, 10.333, 12.871], [8.411, 7.38, 8.078], [0.59, 9.548, 9.986], [9.293, 10.123, 11.833], [0.602, 2.656, 10.169], [0.404, 7.352, 8.475], [8.251, 6.157, 5.756], [1.647, 2.975, 7.553], [6.047, 0.08, 6.189], [4.64, 8.88, 11.589], [5.942, 1.275, 8.526], [8.188, 3.134, 10.717], [10.173, 9.781, 5.93], [5.893, 10.397, 9.429], [8.738, 3.546, 5.771], [4.9, 10.242, 10.724], [0.667, 8.96, 8.495], [2.902, 1.327, 12.568], [1.27, 9.792, 12.538], [3.476, 3.914, 13.177], [3.78, 3.831, 18.694], [2.13, 4.415, 23.123], [9.127, 4.408, 23.129], [0.378, 0.273, 22.832], [0.384, 6.998, 24.225], [7.395, 8.533, 20.568], [5.477, 9.333, 21.019], [7.382, 5.524, 22.845], [9.121, 0.34, 19.394], [7.382, 0.275, 22.838], [5.633, 5.854, 24.656], [0.363, 2.995, 22.641], [3.88, 1.745, 24.224], [3.449, 8.516, 18.799], [2.128, 0.605, 24.642], [9.271, 4.374, 21.026], [5.627, 3.043, 24.609], [3.543, 1.09, 19.845], [2.139, 8.298, 24.588], [3.898, 8.247, 22.636], [0.375, 1.746, 24.224], [2.344, 5.674, 16.835], [3.888, 7.0, 24.224], [8.829, 2.067, 20.251], [9.134, 8.295, 24.602], [8.68, 7.146, 19.859], [2.134, 5.858, 24.648], [2.122, 3.045, 24.591], [5.634, 9.66, 23.12], [0.816, 7.424, 20.658], [9.13, 0.6, 24.649], [3.883, 0.275, 22.83], [5.638, 8.296, 24.599], [7.344, 3.495, 20.392], [6.086, 0.28, 14.625], [5.633, 4.409, 23.132], [2.354, 10.361, 17.231], [4.129, 3.0, 20.45], [2.124, 3.728, 20.995], [7.489, 6.476, 18.398], [5.625, 0.6, 24.647], [7.361, 9.905, 19.149], [2.53, 6.608, 20.847], [7.378, 1.746, 24.231], [7.516, 4.597, 18.715], [9.129, 9.659, 23.122], [5.117, 1.822, 13.874], [9.137, 5.853, 24.653], [3.888, 2.996, 22.643], [1.96, 9.178, 20.907], [3.886, 5.522, 22.84], [2.182, 10.402, 19.307], [8.86, 1.266, 17.557], [5.579, 4.384, 21.06], [10.269, 9.535, 18.185], [9.121, 3.043, 24.607], [7.376, 2.993, 22.646], [2.132, 9.664, 23.116], [9.168, 9.55, 21.02], [0.38, 5.521, 22.839], [4.162, 7.78, 20.49], [5.962, 2.122, 20.014], [0.271, 3.098, 20.416], [1.017, 7.371, 18.755], [0.653, 1.087, 19.768], [0.666, 8.23, 16.229], [2.321, 3.842, 17.492], [5.996, 7.125, 19.721], [0.378, 8.246, 22.639], [7.386, 7.0, 24.231], [2.319, 7.569, 17.251], [7.388, 8.244, 22.641], [5.638, 0.351, 19.683], [9.898, 8.727, 16.932], [7.647, 1.121, 15.427], [8.799, 5.13, 13.1], [9.293, 9.837, 15.926], [6.199, 8.885, 15.363], [0.412, 5.614, 11.181], [4.76, 2.947, 11.433], [10.244, 5.594, 12.639], [0.701, 3.686, 18.533], [2.65, 2.165, 16.277], [9.523, 3.5, 15.655], [3.025, 0.685, 16.124], [5.651, 6.667, 14.468], [8.856, 7.65, 17.128], [9.636, 5.873, 10.257], [2.391, 0.088, 14.811], [8.826, 4.676, 14.494], [6.132, 6.865, 16.879], [5.471, 7.598, 15.734], [7.868, 6.372, 12.902], [10.067, 1.752, 15.423], [9.033, 0.918, 16.095], [4.52, 0.45, 16.077]]}, "structure_after_r2SCAN": {"cell_angstrom": [10.5, 10.5, 30.0], "elements": "O O O O O O Si Si Si O O O Si O Si Si Si Si O O O O O Si O O O Si O O Si O O O Si O O O Si O O Si O O O O O Si Si O Si O O O O O Si O O Si O Si O Si Si Si O O Si O O O O Hf Hf O Hf Hf O O Hf O O O Hf O O O O O O O Hf O Hf O O O O O Hf Hf O O O Hf Hf Hf O Hf O Hf O O O Hf O Hf O O O O O Hf O O O O O Hf O O Hf O Hf O O O Hf O O Hf Hf O Li P O P O O P O O O O Li P O O O O O O P O O P O", "tags": "110011000000110100011000011101011011011011000001000010111000010101010111122221121222212121222121212221222112111121121212212111122212111111112212111111111111111111111111", "positions_angstrom": [[5.72, 5.26, 12.212], [3.586, 5.169, 10.745], [2.245, 6.961, 6.131], [9.739, 0.756, 5.344], [0.681, 1.44, 11.217], [7.373, 10.062, 10.084], [4.377, 3.445, 6.912], [8.325, 4.834, 6.693], [2.793, 5.748, 7.059], [3.972, 4.904, 6.28], [1.731, 2.239, 8.982], [9.006, 8.667, 5.672], [2.688, 10.304, 13.25], [3.918, 9.278, 12.93], [6.05, 4.673, 8.92], [7.851, 0.137, 11.549], [5.438, 9.182, 6.749], [8.047, 7.608, 6.469], [8.058, 1.578, 7.115], [0.94, 4.132, 10.85], [3.896, 7.83, 10.609], [2.16, 9.079, 7.882], [0.265, 2.458, 6.921], [9.608, 6.411, 8.704], [4.755, 3.789, 8.473], [7.065, 3.895, 9.908], [5.979, 7.908, 12.103], [0.385, 10.343, 11.367], [3.973, 8.956, 6.073], [8.57, 4.012, 12.014], [6.451, 1.424, 6.993], [7.753, 1.741, 11.342], [4.287, 7.746, 15.952], [10.213, 9.863, 7.551], [4.411, 4.383, 11.875], [9.543, 2.858, 9.767], [1.187, 9.284, 5.474], [5.616, 6.104, 9.5], [4.254, 2.314, 12.906], [9.506, 5.06, 7.805], [1.466, 6.644, 11.017], [6.341, 6.56, 12.899], [5.422, 9.258, 8.392], [1.712, 4.614, 7.531], [3.032, 2.526, 6.799], [6.487, 8.022, 6.342], [5.645, 2.652, 6.281], [4.034, 6.44, 9.824], [9.346, 2.083, 6.255], [3.34, 6.514, 8.372], [2.411, 8.58, 6.346], [6.914, 4.845, 7.54], [6.982, 10.256, 12.826], [8.411, 7.38, 8.078], [0.633, 9.572, 9.974], [9.36, 10.133, 11.794], [0.619, 2.64, 10.171], [0.404, 7.352, 8.475], [8.251, 6.157, 5.756], [1.647, 2.975, 7.553], [6.047, 0.08, 6.189], [4.713, 8.816, 11.588], [5.942, 1.275, 8.526], [8.209, 3.107, 10.69], [10.173, 9.781, 5.93], [5.918, 10.387, 9.431], [8.738, 3.546, 5.771], [4.953, 10.193, 10.734], [0.667, 8.96, 8.495], [3.046, 1.27, 12.696], [1.354, 9.785, 12.527], [3.651, 3.847, 13.23], [4.308, 3.52, 18.672], [2.741, 4.103, 23.132], [9.738, 4.097, 23.138], [0.989, -0.038, 22.84], [0.994, 6.687, 24.233], [7.96, 8.254, 20.552], [6.061, 9.068, 21.026], [7.992, 5.212, 22.853], [9.681, 0.052, 19.367], [7.992, -0.037, 22.847], [6.243, 5.543, 24.664], [0.973, 2.684, 22.649], [4.49, 1.434, 24.233], [3.937, 8.307, 18.768], [2.739, 0.294, 24.65], [9.877, 4.092, 21.026], [6.238, 2.731, 24.617], [4.144, 0.82, 19.878], [2.749, 7.987, 24.596], [4.508, 7.936, 22.645], [0.985, 1.435, 24.232], [2.839, 5.497, 16.912], [4.499, 6.689, 24.232], [9.401, 1.808, 20.182], [9.745, 7.984, 24.61], [9.071, 6.848, 19.712], [2.745, 5.547, 24.656], [2.733, 2.734, 24.599], [6.244, 9.349, 23.128], [1.464, 7.091, 20.747], [9.741, 0.289, 24.658], [4.494, -0.037, 22.838], [6.249, 7.985, 24.608], [7.933, 3.252, 20.351], [6.312, 0.158, 14.654], [6.244, 4.098, 23.141], [2.653, 10.137, 17.276], [4.725, 2.75, 20.454], [2.719, 3.443, 21.013], [7.86, 6.214, 18.306], [6.236, 0.288, 24.656], [7.902, 9.672, 19.17], [3.17, 6.287, 20.822], [7.988, 1.435, 24.24], [7.987, 4.339, 18.644], [9.74, 9.348, 23.131], [5.35, 1.753, 13.897], [9.747, 5.541, 24.662], [4.498, 2.684, 22.652], [2.63, 8.862, 20.951], [4.496, 5.211, 22.848], [2.794, 10.133, 19.367], [9.455, 0.997, 17.482], [6.177, 4.116, 21.061], [10.584, 9.178, 18.088], [9.732, 2.732, 24.616], [7.986, 2.682, 22.655], [2.742, 9.353, 23.125], [9.748, 9.242, 20.994], [0.99, 5.21, 22.847], [4.705, 7.578, 20.475], [6.552, 1.884, 19.975], [0.853, 2.778, 20.448], [1.49, 7.188, 18.843], [1.215, 0.759, 19.786], [1.023, 7.896, 16.172], [2.826, 3.643, 17.516], [6.449, 6.886, 19.664], [0.988, 7.934, 22.647], [7.996, 6.689, 24.239], [2.693, 7.383, 17.276], [7.998, 7.933, 22.65], [6.236, 0.104, 19.703], [10.235, 8.418, 16.824], [7.895, 0.804, 15.566], [8.909, 5.081, 13.064], [9.667, 9.554, 15.811], [6.486, 8.724, 15.254], [0.465, 5.607, 11.136], [4.849, 2.856, 11.45], [10.346, 5.581, 12.604], [1.267, 3.45, 18.602], [2.914, 1.947, 16.285], [9.756, 3.228, 15.42], [3.233, 0.462, 16.13], [5.813, 6.517, 14.417], [9.181, 7.341, 16.961], [9.66, 5.872, 10.249], [2.503, -0.109, 14.859], [8.967, 4.578, 14.439], [6.438, 6.705, 16.802], [5.748, 7.457, 15.695], [7.981, 6.312, 12.846], [10.25, 1.466, 15.142], [9.383, 0.625, 16.022], [4.722, 0.212, 15.99]]}, "run_times": ["melt and quench of 2 cells with the learned potential PET-MAD, 64 runs (168 atoms): 2,181 to 4,657 s each on 4 vCPUs (AMD EPYC, Intel Xeon).", "r²SCAN relaxation, 128 runs (168 atoms): 106 to 568 s each on 16 vCPUs (AMD EPYC, Intel Xeon).", "HSE06 single point, 4 runs (168 atoms): 390 to 736 s each on 16 vCPUs (AMD EPYC, Intel Xeon)."]}